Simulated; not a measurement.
{"formula": "CaIn2O4", "space_group": "Pnma", "property": "lattice thermal conductivity", "of": {"temperature_K": 600}, "method": {"name": "the phonons' Boltzmann equation with three-phonon, four-phonon and isotope scattering, and wave-like tunnelling between branches, on forces from r²SCAN", "program": "The DFT code, phono3py 4.13 and FourPhonon 1.3, with our own scripts for the force constants", "known_error": "In our tests near 300 K, some in PBEsol, crystals that were too anharmonic for this method or had imaginary modes came out at 0.3 to 4 times the measured value."}, "notes": ["The crystal is taken as perfectly ordered, and any mixing of its elements on one kind of site, as in a solid solution, would usually lower the conductivity, and greatly if their masses differ widely.", "An element's sites are numbered in the order in which the structure lists them.", "Wavevectors q are in the reciprocal axes of the conventional cell.", "The remaining notes are on the crystal's structure and ground state.", "The gap in r²SCAN is typically 20 to 30% too narrow, by our tests."], "caution": "Some of these results are doubtful; see the notes after them.", "structure": {"cell": {"a": 9.659, "b": 3.22, "c": 11.322}, "sites": [["Ca", "4c", 0.2446, 0.25, 0.1522], ["In", "4c", 0.0692, 0.25, 0.3867], ["In", "4c", 0.0837, 0.25, 0.8943], ["O", "4c", 0.0874, 0.25, 0.5747], ["O", "4c", 0.2935, 0.25, 0.8226], ["O", "4c", 0.3742, 0.25, 0.5267], ["O", "4c", 0.4738, 0.25, 0.2827]], "relaxed_in": "r²SCAN", "starting_structure": "a calculated one from the Open Quantum Materials Database"}, "values": {"conductivity_W_per_m_K": null}, "ground_state": {"method": "r²SCAN", "program": "dft", "energy_above_hull_meV_per_atom": 0, "magnetic_order": "none"}, "notes_on_the_results": {"notes": ["The conductivity isn't settled, since at 600 K the calculated widths of its phonons are on average 8.8% of their frequencies, and we trust this perturbation theory only up to 8%. Without four-phonon scattering, whose calculated rates are unsure once they are so high, the mean width would be 5.0%. The fitted force constants give no imaginary phonon.", "The solution itself came to 1.88 W/(m K), as a mean over directions. That and the figures below may be far off, and count as no values. In our tests, crystals that were too anharmonic mostly came out at 0.4 to 0.9 times their measured conductivities, but CuI at 4 times. The force constants were fitted to the forces in 50 randomly displaced supercells, with Born charges found by perturbation theory with r²SCAN.", "By direction, the solution came to 1.41 W/(m K) along a, 2.76 along b and 1.46 along c.", "The heat capacity is 3.12 MJ/(m³ K). In displacements as large as classical thermal motion's, the cubic forces are 23% of the harmonic ones. The strongest bonds set that figure, which says little of a loosely held atom. Over all the modes, most of which carry little heat, the phonons' widths are on average 8.8% of their frequencies, and would be 5.0% without four-phonon scattering. Four-phonon collisions make 26% of the scattering of those that carry the heat.", "Half of the heat is carried by phonons below 66 cm⁻¹, and nine tenths below 246, in a spectrum that reaches 658. Half is carried by free paths of over 5.7 nm, in modes that hold 0.71% of the heat capacity. Half is carried by phonons that are faster than 3.0 km/s, and half by those that live longer than 1.8 ps. These medians follow whichever modes still carry the heat, so more scattering can raise them.", "By frequency, in steps of 50 cm⁻¹ from zero, the shares of the heat are 28, 37, 12, 7, 7, 2, 2 and 2%, with 4% above 400. By branch, counted from the lowest at each wavevector, the first 6 carry 17, 21, 14, 2, 5 and 3%, and the other 78 together 37%.", "These are the 8 modes with the largest shares of the heat on this mesh of 195 wavevectors, each with its number of equivalent wavevectors, its frequency, speed and lifetime, and their joint share: branch 3 at q = (0, 1/13, 0), ×2, 55 cm⁻¹, 6.6 km/s, 10 ps, 7.4%; branch 3 at q = (1/5, 1/13, 0), ×4, 63 cm⁻¹, 5.7 km/s, 3.1 ps, 2.8%; branch 2 at q = (0, 1/13, 1/3), ×4, 47 cm⁻¹, 3.5 km/s, 6.8 ps, 2.8%; branch 2 at q = (1/5, 1/13, 1/3), ×8, 52 cm⁻¹, 3.5 km/s, 4.0 ps, 2.8%; branch 1 at q = (1/5, 0, 0), ×2, 20 cm⁻¹, 2.9 km/s, 21 ps, 2.5%; branch 2 at q = (0, 1/13, 0), ×2, 26 cm⁻¹, 3.3 km/s, 13 ps, 2.4%; branch 5 at q = (1/5, 0, 1/3), ×4, 73 cm⁻¹, 5.3 km/s, 2.3 ps, 2.2%; branch 1 at q = (0, 1/13, 0), ×2, 24 cm⁻¹, 3.0 km/s, 14 ps, 2.2%. The modes nearest Γ also stand for the longer waves that the mesh misses, so their shares, and those of the lowest frequencies, depend on the mesh. The four-phonon rates are sampled at random, so the lifetime and share of a mode that is scattered mostly that way can be far off.", "It would be 37% higher without four-phonon scattering, the same with one isotope of each element, and the same by relaxation times, which treat every collision as resisting the flow. Tunnelling between modes gives 34% of it, or 0.65 W/(m K), which is left out of the shares of the heat above. Our own correction for the longest sound waves, which phono3py's mesh samples poorly, gives 11% of the conductivity. In grains of 100 nm, whose walls scatter every phonon, it is 1.71 W/(m K), or 91% as much. That includes 0.65 W/(m K) of tunnelling, which was calculated again with the walls' scattering added to the modes' widths. Of the heat in those grains, tunnelling aside, half is carried below 78 cm⁻¹ and nine tenths below 253, and the lowest three branches carry 46%. With tunnelling, the conductivity within such a grain is 1.29 W/(m K) along a, 2.48 along b and 1.35 along c. Tunnelling isn't calculated again for the mean values without four-phonon scattering and with one isotope of each element, but is held at 0.65 W/(m K).", "By the fitted force constants, the lowest optical mode at Γ is 63 cm⁻¹, with 56% of its kinetic energy on In (31% on In2 and 25% on In1) and 37% on O (24% on O4); and the lowest mode of the waves that double the cell, at q = (0, 0, 1/2), is 46 cm⁻¹, moving the atoms mostly along a, with 71% of its kinetic energy on In (36% on In1 and 35% on In2), 18% on O and 11% on Ca. A mode can be low because its atoms are heavy, so these shares needn't show which atom is held most loosely.", "At 600 K its phonons are strongly damped. Heat then also shifts their frequencies, which is left out, and can change the value by a third or more.", "A separate calculation of its harmonic spectrum, by frozen waves, found no imaginary mode at its own wavevectors."]}, "run_times": {"this_property": ["Drawing of randomly displaced supercells: 3 s on 4 vCPUs (AMD EPYC).", "r²SCAN single point, 54 runs: from 6 s (112 atoms, 2 k-points) to 39 s (140 atoms, 4 k-points) on 16 vCPUs, summing to 16 min.", "r²SCAN DFPT permittivity and Born charges with their ground state (28 atoms, 60 k-points, further k-points of its own for the field's response): 37 s on 16 vCPUs (Intel Xeon).", "phono3py and FourPhonon, phonon Boltzmann transport with three-phonon scattering and randomly sampled four-phonon processes, after a fit of force constants to given forces (28 atoms, 195 three-phonon q-points): 6.7 min on 16 vCPUs (Intel Xeon).", "Together these used 6.3 vCPU-hours."]}}